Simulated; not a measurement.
{"formula": "CdCoFeF6", "space_group": "P4_2nm", "property": "orbital make-up of the electronic states", "method": {"name": "r²SCAN+U (U = 2.3 eV on Co and 2.5 eV on Fe), with Löwdin's projections of the states", "program": "our DFT code", "known_error": "In our tests on eleven compounds of Cr to Ni, VASP's U, which acts on other orbitals than our DFT code's, gave the d states 1 to 9 points more of the valence edge, in one made the lowest empty state another band's, and moved the d states' centre up by up to 0.4 eV and the anion's p down by up to 0.6 in the five where those were compared, while another choice of orbitals often changes a share by 10 to 60% of itself."}, "notes": ["Our DFT code projects the states on free atoms' orbitals, made orthogonal by Löwdin's method, and our own script averages over energy, so counts and shares are approximate.", "A shell's centre is the mean energy of the middle 80% of its filled states, over all its element's atoms, and its marks are the means around their 10% and 90% points. Its count includes its share of the bonds, so a formally empty shell has one too.", "What a shell has below the lowest energy that is counted, as in the 2s bands of N, O and F, is left out, so its count can be short.", "In our tests against measurement (in arXiv:1505.05245 and arXiv:2007.11150), r²SCAN put the d states of Zn and Cd 1.6 to 3.2 eV too high.", "Energies are from the valence-band top, and states are counted down to −12 eV, or −17 for Cd 4d. A shell may have gaps between its marks, so its centre is a mean and needn't be a level. Weight in a distant band can pull a mark far out, and the centre too.", "The U lowers the filled states of the shell that it acts on and raises the empty ones, so these figures depend on its size.", "The shares of the highest filled and the lowest empty state are means over any states that are degenerate with them. Those within 0.3 eV can differ, since a flatter band nearby can outweigh that state.", "The remaining notes are on the crystal's structure and ground state.", "In our tests on five chlorides and bromides, the gap in r²SCAN with a U was up to 1.5 eV too narrow. We have tested no fluoride, whose gap may be several eV too narrow.", "r²SCAN+U can choose the wrong magnetic order, or give one to a crystal that really has none."], "caution": "Some of these results are doubtful; see the notes after them.", "values": {"filled_shells": {"Cd 4d": {"electrons_per_atom": 9.9, "centre_eV": -7.69, "lower_mark_eV": -8.4, "upper_mark_eV": -4.9}, "Co 3d": {"electrons_per_atom": 7.1, "centre_eV": -3.42, "lower_mark_eV": -6.5, "upper_mark_eV": -1.4}, "Fe 3d": {"electrons_per_atom": 6.1, "centre_eV": -3.28, "lower_mark_eV": -6.4, "upper_mark_eV": -0.3}, "F 2p": {"electrons_per_atom": 5.8, "centre_eV": -5.18, "lower_mark_eV": -7.2, "upper_mark_eV": -3.4}}, "shares_within_0.3_eV_of_the_valence_band_top_percent": {"Fe 3d": 94, "F 2p": 5, "the rest": 1}, "shares_within_0.3_eV_of_the_conduction_band_bottom_percent": {"F 2p": 4, "the rest": 96}, "shares_of_the_highest_filled_state_percent": {"Fe 3d": 90, "F 2p": 7, "Co 3d": 1, "the rest": 1}, "shares_of_the_lowest_empty_state_percent": {"F 2p": 2, "the rest": 98}, "other_spins_edge_below_the_valence_band_top_eV": 1.29, "other_spins_edge_above_the_conduction_band_bottom_eV": 0.07, "top_and_bottom_have_opposite_spins": true}, "structure": {"cell": {"a": 4.837, "c": 10.004}, "sites": [["Cd", "2a", 0, 0, 0], ["Co", "2a", 0, 0, 0.3327], ["Fe", "2a", 0, 0, 0.6668], ["F", "4c", 0.1821, 0.1821, 0.4968], ["F", "4c", 0.2034, 0.2034, 0.177], ["F", "4c", 0.2053, 0.2053, 0.8262]], "relaxed_in": "r²SCAN+U (U = 2.3 eV on Co and 2.5 eV on Fe)", "starting_structure": "a calculated one from the Alexandria database"}, "ground_state": {"method": "r²SCAN+U", "program": "our DFT code", "energy_above_hull_meV_per_atom": 26, "magnetic_order": "ferrimagnetic"}, "notes_on_the_results": {"notes": ["The rest of the states lies in shells that aren't named, such as most elements' outer s, or in no orbital, as between the atoms. At the conduction-band bottom it is so large that the named shells are a poor description. Most metals' empty p shells aren't projected on, so their neighbours' counts and shares take in part of that weight.", "The remaining notes are on the crystal's structure and ground state.", "The electrons with a U may settle in several states, and this is the lowest that a search found in this cell."]}, "run_times": {"this_property": ["Our DFT code, r²SCAN+U single point with density of states (18 atoms, 75 k-points, 864-point k-mesh for the density of states, spin-polarised): 97 s on 16 vCPUs (Intel Xeon)."]}}